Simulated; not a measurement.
{"formula": "InP", "crystal": "InP", "space_group": "F-43m", "property": "how much a point defect lowers the lattice thermal conductivity", "of": {"defect": "F between the atoms", "charge": -1, "unpaired_electrons": 0, "masses_amu": {"F": 19.0}, "1e20_per_cm3_as_percent_of_the_atoms": 0.26}, "series": ["Defects between the atoms in InP, at a charge of −1, as scatterers of heat", "F between the atoms in InP, at each charge, as a scatterer of heat", "F between the atoms in different crystals, at a charge of −1, as a scatterer of heat"], "method": {"programs": "VASP 6.6.1 for the forces, phono3py 4.13 for three-phonon scattering and the Boltzmann equation, FourPhonon 1.3 for four-phonon scattering, and our own scripts for the sum over the three lowest branches, isotope scattering (by Tamura's formula), relaxations, force constants and T-matrix", "steps": ["The defect's spin and starting structure were taken from a separate search of ours in VASP, among several structures. By that search's energies in r²SCAN+rVV10, set against HSE06's band edges, this is its stable charge for Fermi levels from 0.15 to 1.42 eV above the valence-band top, in a gap of 1.42 eV.", "It was relaxed in r²SCAN in supercells of 64 and 216 sites, and from r²SCAN's structure in HSE06 and in PBEsol in 64, each at that method's own lattice constants, in a uniform background charge. Since one k-point can distort a defect in the small supercell, r²SCAN relaxed it there with 4 symmetric ones, and the force that one alone then leaves was taken out of the other two methods' relaxations. Its distances and stretching constants are given for the large supercell in r²SCAN, and for the small one in the other two.", "In each of those, force constants were calculated for the guest and its first neighbours, and for any far-moved or spin-bearing atoms and their neighbours, by moves of ±0.02 Å, with symmetry used for equivalent atoms. HSE06 and PBEsol take the change from the small supercell to the large one from r²SCAN. Further out, to about 12 Å, the change in the force constants comes from the defect's strain and the pure crystal's third-order constants.", "Each phonon's rate of scattering is the T-matrix's, which holds to all orders for one defect in an endless crystal (after Mingo and others, 2010). It's averaged over the defect's orientations, multiplied by the concentration, and added to the phonon's other rates. A rate that is given for a frequency is a weighted mean over the phonons within about 12% of it, each scaled to it as the fourth power (or within about 20% and as the square, for the pure crystal's). So near a sharp resonance it can be far from the rate at that very frequency. Mass and bonds interfere, so their separate parts don't add up to the whole. A resonance here is a frequency at which one scattering channel's phase shift rises through an odd multiple of π/2, where that channel scatters as strongly as it can. It may be sharp or very broad, and is counted only if the shift goes on by at least 0.1π before it falls back. The shifts are found with the crystal's spectrum smoothed over about 0.2% of its highest frequency, so a resonance that needs a sharper feature of that spectrum, such as a flat band's edge, isn't counted. In 200 tests on coarser grids of frequencies and wavevectors, 96% gave the same result within 3%. In the others the lowest resonance moved by up to 60%, or was found on only one grid.", "The pure crystal was relaxed in each method, at 0 K and with no thermal expansion. HSE06's was relaxed in r²SCAN with the hybrid's change in the forces and stress added, as found in a supercell of 64 atoms.", "Its harmonic force constants come from moving each atom by ±0.02 Å, in r²SCAN in a supercell of 216 atoms. HSE06's and PBEsol's are those, plus the method's own difference from r²SCAN in 64 atoms. Each supercell has one k-point, away from Γ, and a cutoff of 420 eV. The host's In has its d shell in the PAW core. The dipoles' long-range part has VASP's Born charges in PBEsol, and the electronic permittivity in r²SCAN from our DFT code. It's multiplied by 1.01 in HSE06 and 0.87 in PBEsol, as fitted to their distant force constants.", "Its third- and fourth-order constants were fitted to the forces in small, randomly shaken supercells, in r²SCAN and in PBEsol. HSE06 has no fit of its own. It takes r²SCAN's, with the third order multiplied by 1.04, the ratio of the two methods' cubic forces in one shaken supercell.", "The conductivity is the lattice's alone, with three-phonon, four-phonon and natural isotope scattering, and is a mean over directions unless one is named. Relaxation times were summed over a mesh of 29,791 wavevectors, except in the three lowest branches, which our own script summed over 6,000 distinct ones that crowd towards Γ. There the three- and four-phonon rates are interpolated, with the three-phonon ones near Γ calculated on meshes two and four times as fine. For longer waves than were calculated, both are taken to fall as the square of the frequency. What the full solution of the Boltzmann equation adds to the relaxation times' result was taken from a mesh of 9,261 wavevectors, and the tunnelling between branches was added."], "known_error": "This method missed our pass mark against measurements at 300 K. For 11 impurities that give few free carriers, r²SCAN's added thermal resistivity is typically off by a factor of 1.6, either way, where the mark was 1.5. The worst three are off by 2.5 to 3, and the conductivity itself typically by 22%. Of 21 pairs of their samples that differ clearly, 15 are in the right order. A twelfth impurity gave no result. No interstitial is in that check. It's much worse for dopants that give free carriers. For five in Si, 3C-SiC and GaN, the measured added resistivity is typically four times r²SCAN's, and can be far more, probably because the carriers' own scattering is left out. So these values aren't those of a crystal with that many free carriers. The change in the force constants is cut off beyond the nearest atoms, in every method alike. Against r²SCAN's own forces for a frozen sound wave, on ten dopants, that put the bonds' part of the scattering off by about 10% in the middle of the acoustic band, and by a typical factor of 1.5 (2.7 at worst) at the lowest frequencies tested, either way. Against published calculations of 12 defects, r²SCAN's added resistivity is within 40% for nine. For three shallow dopants it's about two to four times smaller than theirs, which we haven't explained."}, "results": {"r²SCAN": {"mean_conductivity_at_300_K_without_free_carriers_W_per_m_K": {"pure": 63.4, "1e17 per cm³": 63.4, "1e18 per cm³": 62.7, "1e19 per cm³": 56.8, "1e20 per cm³": 35.4, "1e21 per cm³": 15.3}, "defects_per_cm3_that_lower_it_by": {"a tenth": 9.5e+18, "half": 1.4e+20}, "with_1e20_defects_per_cm3": {"fall_at_300_K_percent": 44, "added_thermal_resistivity_at_300_K_m_K_per_kW": 12, "conductivity_at_300_K_with_part_of_the_scattering_W_per_m_K": {"the change of the bonds alone, as if the guest had no mass": 36.7}, "other_conductivities_W_per_m_K": {"at 200 K": {"pure": 114, "with_defects": 50.6}, "at 400 K": {"pure": 41.8, "with_defects": 27.1}, "at 600 K": {"pure": 23.1, "with_defects": 17.8}, "with boundaries that limit free paths to 20 nm, at 300 K": {"pure": 5.05, "with_defects": 4.25}, "with boundaries that limit free paths to 100 nm, at 300 K": {"pure": 14.2, "with_defects": 10.1}, "with boundaries that limit free paths to 1000 nm, at 300 K": {"pure": 36.9, "with_defects": 21.6}}, "below_which_half_of_the_heat_is_carried_by_relaxation_times_at_300_K": {"frequency_THz": {"pure": 1.5}, "free_path_nm": {"pure": 620}}, "mean_scattering_rates_of_phonons_at_300_K_per_ns": {"0.5 THz": {"by_the_defects": 0.036, "by_their_bonds_alone": 0.034, "in_the_pure_crystal": 1.2}, "1 THz": {"by_the_defects": 0.88, "by_their_bonds_alone": 0.82, "in_the_pure_crystal": 5.0}, "1.5 THz": {"by_the_defects": 9.2, "by_their_bonds_alone": 8.5, "in_the_pure_crystal": 5.9}, "2 THz": {"by_the_defects": 31, "by_their_bonds_alone": 30, "in_the_pure_crystal": 20}}}, "lowest_resonance": {"frequency_THz": 3.1}, "the_guest's_neighbours": [{"to": "4 In", "distance_Å": 2.41, "stretching_constant_eV_per_Å2": 0.5}, {"to": "6 P", "distance_Å": 3.06, "stretching_constant_eV_per_Å2": 1.4}], "principal_stiffnesses_against_moving_that_atom_alone_eV_per_Å2": {"F": [4.1, 4.1, 4.1]}}, "HSE06": {"mean_conductivity_at_300_K_without_free_carriers_W_per_m_K": {"pure": 70.2, "1e17 per cm³": 70.1, "1e18 per cm³": 69.3, "1e19 per cm³": 62.9, "1e20 per cm³": 39.1, "1e21 per cm³": 16.6}, "defects_per_cm3_that_lower_it_by": {"a tenth": 9.6e+18, "half": 1.4e+20}, "with_1e20_defects_per_cm3": {"fall_at_300_K_percent": 44, "added_thermal_resistivity_at_300_K_m_K_per_kW": 11, "conductivity_at_300_K_with_part_of_the_scattering_W_per_m_K": {"the change of the bonds alone, as if the guest had no mass": 40.6}, "other_conductivities_W_per_m_K": {"at 200 K": {"pure": 124, "with_defects": 55.5}, "at 400 K": {"pure": 46.4, "with_defects": 30.0}, "at 600 K": {"pure": 26.5, "with_defects": 20.1}, "with boundaries that limit free paths to 20 nm, at 300 K": {"pure": 5.17, "with_defects": 4.36}, "with boundaries that limit free paths to 100 nm, at 300 K": {"pure": 14.8, "with_defects": 10.6}, "with boundaries that limit free paths to 1000 nm, at 300 K": {"pure": 39.8, "with_defects": 23.4}}, "below_which_half_of_the_heat_is_carried_by_relaxation_times_at_300_K": {"frequency_THz": {"pure": 1.6}, "free_path_nm": {"pure": 690}}, "mean_scattering_rates_of_phonons_at_300_K_per_ns": {"0.5 THz": {"by_the_defects": 0.029, "by_their_bonds_alone": 0.028, "in_the_pure_crystal": 1.1}, "1 THz": {"by_the_defects": 0.69, "by_their_bonds_alone": 0.63, "in_the_pure_crystal": 4.9}, "1.5 THz": {"by_the_defects": 6.7, "by_their_bonds_alone": 6.1, "in_the_pure_crystal": 4.6}, "2 THz": {"by_the_defects": 32, "by_their_bonds_alone": 31, "in_the_pure_crystal": 17}}}, "lowest_resonance": {"frequency_THz": 3.2}, "the_guest's_neighbours": [{"to": "4 In", "distance_Å": 2.42, "stretching_constant_eV_per_Å2": 0.3}, {"to": "6 P", "distance_Å": 3.04, "stretching_constant_eV_per_Å2": 1.5}], "principal_stiffnesses_against_moving_that_atom_alone_eV_per_Å2": {"F": [4.0, 4.0, 4.0]}}, "PBEsol": {"mean_conductivity_at_300_K_without_free_carriers_W_per_m_K": {"pure": 52.4, "1e17 per cm³": 52.4, "1e18 per cm³": 51.9, "1e19 per cm³": 47.6, "1e20 per cm³": 31.1, "1e21 per cm³": 14.1}, "defects_per_cm3_that_lower_it_by": {"a tenth": 1.1e+19, "half": 1.7e+20}, "with_1e20_defects_per_cm3": {"fall_at_300_K_percent": 41, "added_thermal_resistivity_at_300_K_m_K_per_kW": 13, "conductivity_at_300_K_with_part_of_the_scattering_W_per_m_K": {"the change of the bonds alone, as if the guest had no mass": 32.0}, "other_conductivities_W_per_m_K": {"at 200 K": {"pure": 97.6, "with_defects": 45.5}, "at 400 K": {"pure": 34.2, "with_defects": 23.4}, "at 600 K": {"pure": 18.5, "with_defects": 14.9}, "with boundaries that limit free paths to 20 nm, at 300 K": {"pure": 4.65, "with_defects": 3.97}, "with boundaries that limit free paths to 100 nm, at 300 K": {"pure": 12.4, "with_defects": 9.06}, "with boundaries that limit free paths to 1000 nm, at 300 K": {"pure": 30.6, "with_defects": 18.9}}, "below_which_half_of_the_heat_is_carried_by_relaxation_times_at_300_K": {"frequency_THz": {"pure": 1.4}, "free_path_nm": {"pure": 630}}, "mean_scattering_rates_of_phonons_at_300_K_per_ns": {"0.5 THz": {"by_the_defects": 0.046, "by_their_bonds_alone": 0.044, "in_the_pure_crystal": 1.5}, "1 THz": {"by_the_defects": 1.2, "by_their_bonds_alone": 1.1, "in_the_pure_crystal": 4.5}, "1.5 THz": {"by_the_defects": 15, "by_their_bonds_alone": 14, "in_the_pure_crystal": 9.6}, "2 THz": {"by_the_defects": 28, "by_their_bonds_alone": 27, "in_the_pure_crystal": 27}}}, "lowest_resonance": {"frequency_THz": 2.9}, "the_guest's_neighbours": [{"to": "4 In", "distance_Å": 2.42, "stretching_constant_eV_per_Å2": 0.5}, {"to": "6 P", "distance_Å": 3.05, "stretching_constant_eV_per_Å2": 1.3}], "principal_stiffnesses_against_moving_that_atom_alone_eV_per_Å2": {"F": [3.9, 3.9, 3.9]}}}, "agreement": "At 300 K, 1e20 of these defects per cm³ lower the mean conductivity by 44% in r²SCAN, 44% in HSE06 and 41% in PBEsol. So the methods agree closely on the added resistivity, whose largest value is 1.16 times the smallest. The lowest resonance is at 3.1 THz in r²SCAN, 3.2 THz in HSE06 and 2.9 THz in PBEsol.", "structure": {"host": {"cell_in_Å": {"r²SCAN": {"a": 5.947}, "HSE06": {"a": 5.922}, "PBEsol": {"a": 5.932}}, "sites_in_r²SCAN": [["In", "4a", 0.0, 0.0, 0.0], ["P", "4c", 0.25, 0.25, 0.25]], "starting_structure": "a measured one from the Crystallography Open Database"}, "the_guest's_place_in_r²SCAN_as_fractions_of_the_cell": [0.25, 0.25, 0.75], "nearby_atoms_in_r²SCAN_in_Å_from_the_guest_with_x_along_a_and_y_in_the_plane_of_a_and_b": [["F", 0.0, 0.0, 0.0], ["In", -1.39, -1.39, 1.39], ["In", 1.39, 1.39, 1.39], ["In", -1.39, 1.39, -1.39], ["In", 1.39, -1.39, -1.39], ["P", 0.0, 0.0, 3.06], ["P", -3.06, 0.0, 0.0], ["P", 0.0, 3.06, 0.0], ["P", 0.0, -3.06, 0.0], ["P", 3.06, 0.0, 0.0], ["P", 0.0, 0.0, -3.06]]}, "notes": {"on all the methods": ["These values are for this defect alone, spread at random, with no clusters or precipitates. The higher concentrations may be far more than the crystal can dissolve.", "A charged defect comes with free carriers or with other defects that balance its charge, and their own scattering is left out, as is any heat that carriers conduct. For a shallow dopant, the free carriers can scatter more than the dopant does.", "The charge's pull on the ions is included only within the supercell. In 16 tests in r²SCAN, carrying it on to 11 Å by Coulomb's law typically raised the added resistivity by about 10% (from −4 to +21%), so it's probably a little low here, unless other charges screen that pull. The rates at the lowest frequencies typically rose by half, and at most nearly threefold, while some others fell. In 56 more tests it moved the lowest resonance by over 10% in about a tenth, and at most by a factor of two.", "Spin–orbit coupling is left out.", "In r²SCAN, the added resistivity at 1e20 per cm³ changes by 1.4% without the finest mesh of wavevectors, by relaxation times.", "The pure crystal's own force constants and scattering rates were calculated once beforehand, in 161 core-hours, which the runs below leave out.", "VASP prints its BRMIX warning once in a charged cell's first, rough run, since that starts from neutral atoms' density. That one is harmless."]}, "run_times": ["r²SCAN relaxation in VASP, 2 runs (65 to 217 atoms): 560 to 1,422 s each on 32 vCPUs (AMD EPYC).", "r²SCAN relaxation in VASP (65 atoms): 193 s on 16 vCPUs (AMD EPYC).", "r²SCAN force constants in VASP (65 atoms): 692 s on 16 vCPUs (Intel Xeon).", "the change in the force constants, and the supercell's stability, 4 runs: 1 to 2 s each on 4 vCPUs (AMD EPYC, Intel Xeon).", "r²SCAN force constants in VASP, 3 runs (217 atoms): 1,175 to 2,955 s each on 32 vCPUs (AMD EPYC, Intel Xeon).", "the T-matrix, and the Boltzmann equation in phono3py, 3 runs: 363 to 433 s each on 16 vCPUs (AMD EPYC).", "the scattering's phase shifts, for any resonances, 3 runs: 56 to 96 s each on 16 vCPUs (AMD EPYC, Intel Xeon).", "HSE06 relaxation in VASP (65 atoms): 656 s on 16 vCPUs (AMD EPYC).", "HSE06 force constants in VASP (65 atoms): 1,931 s on 16 vCPUs (AMD EPYC).", "PBEsol relaxation in VASP (65 atoms): 200 s on 16 vCPUs (AMD EPYC).", "PBEsol force constants in VASP (65 atoms): 242 s on 16 vCPUs (AMD EPYC)."]}